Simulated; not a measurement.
{"formula": "NaBa4Sb3O", "space_group": "I4/mcm", "property": "electric field gradients and quadrupole couplings", "method": {"name": "r²SCAN+rVV10", "program": "dft", "known_error": "In our tests on 74 crystals, 83 quadrupole couplings of various elements lay typically 10% from the measured ones, and within 25% four times in five, though small ones can be far off."}, "notes": ["The gradients are for atoms at rest. Vzz is the tensor's principal value of largest size. A coupling is the size of eQVzz/h, for the isotope's tabulated quadrupole moment Q (Stone, IAEA, INDC(NDS)-0833, 2021). A site's number counts its element's sites in the structure's order.", "Spin–orbit coupling is left out, which can move the gradients at and beside Sb. In our tests it moved some heavy elements' by next to nothing, and Bi's in Bi₂Se₃ by over half.", "The remaining notes are on the crystal's structure and ground state.", "Without spin–orbit coupling, a narrow gap in r²SCAN+rVV10 of a compound of Sb, Te, Hg or Tl can be too wide as well as too narrow."], "caution": "Some of these results are doubtful; see the notes after them.", "structure": {"cell": {"a": 8.604, "c": 16.823}, "sites": [["Na", "4c", 0, 0, 0], ["Ba", "16l", 0.1612, 0.6612, 0.1538], ["Sb", "4a", 0, 0, 0.25], ["Sb", "8h", 0.3803, 0.8803, 0], ["O", "4b", 0, 0.5, 0.25]], "relaxed_in": "r²SCAN+rVV10", "starting_structure": "a guess, made by putting other elements into another crystal's structure, and relaxing or resizing it with learned potentials"}, "values": {"sites": {"Na": {"Vzz_1e21_V_per_m2": 1.0, "asymmetry": 0.0, "isotope": "23Na", "quadrupole_coupling_size_MHz": 2.52, "highest_NQR_line_MHz": 1.26}, "Ba": {"Vzz_1e21_V_per_m2": 8.69, "asymmetry": 0.98, "isotope": "137Ba", "quadrupole_coupling_size_MHz": 49.6, "highest_NQR_line_MHz": 28.5}, "Sb1": {"Vzz_1e21_V_per_m2": 8.61, "asymmetry": 0.0, "Vzz_axis": "along c", "isotope": "121Sb", "quadrupole_coupling_size_MHz": 113, "highest_NQR_line_MHz": 33.9}, "Sb2": {"Vzz_1e21_V_per_m2": 45.6, "asymmetry": 0.19, "Vzz_axis": "at right angles to c (towards a neighbouring Sb)", "isotope": "121Sb", "quadrupole_coupling_size_MHz": 599, "highest_NQR_line_MHz": 179}, "O": {"Vzz_1e21_V_per_m2": -0.28, "asymmetry": 0.0, "isotope": "17O", "quadrupole_coupling_size_MHz": 0.176, "highest_NQR_line_MHz": 0.053}}}, "ground_state": {"method": "r²SCAN+rVV10", "program": "dft", "energy_above_hull_meV_per_atom": 0, "magnetic_order": "none"}, "notes_on_the_results": {"notes": ["By Löwdin's projections, Sb1's p orbital along the axis of Vzz holds 1.35 electrons, and the two across it 1.34 each on average; Sb2's p orbital along the axis of Vzz holds 0.93 electrons, and the two across it 1.45 each on average. These counts move charge from anions to cations, so they compare only between sites with like neighbours, and to about 0.03 electron. In our tests such counts followed large changes of a gradient, but not always those of about 10%.", "Where the asymmetry is near 1, Vzz's sign and axis say little."]}, "run_times": {"this_property": ["r²SCAN+rVV10 single point with electric field gradients (18 atoms, 75 k-points): 35 s on 4 vCPUs (Intel Xeon).", "r²SCAN+rVV10 single point (18 atoms, 75 k-points): 49 s on 4 vCPUs (Intel Xeon).", "Together these used 5.6 vCPU-minutes."]}}